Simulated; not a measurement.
{"formula": "ScNi4Cu2", "space_group": "I4/mmm", "property": "relaxed structure and formation energy", "method": {"name": "r²SCAN", "program": "dft", "known_error": "On alloys and other crystals with few anions or none in our tests, it missed measured formation enthalpies by 0.05 eV per atom and volumes by 1.5% on average. Its competing phases and elements may have used any of our builds. Put on one zero, their energies agreed within 0.13 meV per atom in nine of ten, but about one magnetic run in fifty ended in another state."}, "notes": ["A learned potential took the relaxation's first steps, and DFT finished it. No distortion of lower symmetry was looked for, except any that an order of spins or orbitals brings, so the crystal may be unstable against one.", "The hull is built from a list of measured and predicted phases of these elements, in the same method. Most of those were relaxed by a learned potential and then loosely by DFT, which in a few left the potential's cell as it was.", "In our tests the cohesive energies of 22 transition metals missed by 0.4 eV per atom on average, and a compound carries its elements' errors in proportion.", "The states at the Fermi level are averaged over about 0.1 eV.", "The formation energy is relative to hcp Sc (ferromagnetic in r²SCAN, unlike the real metal; the moments lower that metal by about 40 meV per Sc atom), ferromagnetic fcc Ni and fcc Cu.", "Our list of phases has no other structure of this formula, so none was compared."], "structure": {"cell": {"a": 6.016, "c": 4.713}, "sites": [["Sc", "2a", 0, 0, 0], ["Ni", "8h", 0.3044, 0.3044, 0], ["Cu", "4d", 0, 0.5, 0.25]], "relaxed_in": "r²SCAN", "before_relaxation": {"source": "a calculated one from the Alexandria database", "space_group": "I4/mmm", "cell": {"a": 6.095, "c": 4.758}, "sites": [["Sc", "2a", 0, 0, 0], ["Ni", "8h", 0.3043, 0.3043, 0], ["Cu", "4d", 0, 0.5, 0.25]]}}, "values": {"formation_energy_eV_per_atom": -0.126, "energy_above_hull_meV_per_atom": 109, "cohesive_energy_eV_per_atom": 4.47, "band_gap_eV": 0.0, "states_at_fermi_level_per_eV_per_atom": 0.6, "unenhanced_sommerfeld_coefficient_mJ_per_K2_per_mol_of_atoms": 1.41, "density_g_per_cm3": 7.92, "volume_Å3_per_atom": 12.18, "magnetic_order": "none", "dimensions_of_bonding": 3, "is_polar": false, "nearest_neighbours_Å": {"Ni–Ni": 2.35, "Cu–Cu": 2.36, "Sc–Ni": 2.59}, "neighbours": {"Sc": "12 Ni (4 at 2.59 and 8 at 2.88 Å) and 8 Cu at 3.23 Å", "Ni": "4 Ni (2 at 2.35 and 2 at 2.53 Å), 4 Cu at 2.48 Å and 3 Sc (1 at 2.59 and 2 at 2.88 Å)", "Cu": "2 Cu at 2.36 Å, 8 Ni at 2.48 Å and 4 Sc at 3.23 Å"}, "lowest_mixture_of_other_formulas": [{"formula": "ScNi4", "space_group": "C2/m", "share_of_atoms": 0.714, "formation_energy_eV_per_atom": -0.329, "structure_is_by_analogy": true}, {"formula": "Cu", "share_of_atoms": 0.286}], "energy_above_that_mixture_meV_per_atom": 109}, "notes_on_the_results": {"notes": ["No lower state came from starting with parallel or opposed spins."]}, "run_times": {"relaxation_and_ground_state": ["The learned potential PET-OMat, first guess at the structure, which DFT may not use (7 atoms): 12 s on 4 vCPUs (AMD EPYC).", "r²SCAN single point, 11 runs: from 7 s (7 atoms, 360 k-points, light settings) to 38 s (14 atoms, 180 k-points, spin-polarised, light settings) on 4 vCPUs (Intel Xeon), summing to 3.4 min.", "r²SCAN relaxation (7 atoms, 8×8×8 k-mesh, 6 steps): 19 s on 4 vCPUs (Intel Xeon).", "r²SCAN single point with band energies (7 atoms, 500 k-points, bands at 248 k-points): 23 s on 4 vCPUs (Intel Xeon).", "Together these used 17 vCPU-minutes."]}}